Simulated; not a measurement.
{"formula": "SrAl2C2", "space_group": "P-3m1", "property": "spin–orbit splittings at the band edges", "method": {"name": "r²SCAN with spin–orbit coupling", "program": "dft", "known_error": "In our tests on 11 semiconductors with no atom heavier than tellurium, r²SCAN's split-off energies were typically 5% under the measured ones (in Carrier and Wei, arXiv:cond-mat/0403409), while its gaps are usually too narrow, and its spin splittings have had only one test against measurement (Sakano et al., arXiv:1205.3005)."}, "notes": ["The bands, and so the gap, were made self-consistent with spin–orbit coupling, with no atom moved.", "The crystal has an inversion, which with time reversal keeps every level twofold, so no band's spins are split."], "structure": {"cell": {"a": 3.519, "c": 6.584}, "sites": [["Sr", "1a", 0, 0, 0], ["Al", "2d", "1/3", "2/3", 0.3732], ["C", "2d", "1/3", "2/3", 0.6987]], "relaxed_in": "r²SCAN", "starting_structure": "a guess, made by putting other elements into another crystal's structure, and relaxing or resizing it with learned potentials"}, "values": {"r²SCAN_gap_without_the_coupling_eV": 0.71, "r²SCAN_gap_with_the_coupling_eV": 0.7, "valence_top_at": "Γ", "conduction_bottom_at": "M", "valence_spin_splitting_meV": 0, "valence_spin_splitting_coefficient_α_eV_Å": 0, "conduction_spin_splitting_meV": 0, "conduction_spin_splitting_coefficient_α_eV_Å": 0}, "ground_state": {"method": "r²SCAN", "program": "dft", "energy_above_hull_meV_per_atom": 0, "magnetic_order": "none"}, "notes_on_the_results": {"notes": ["Without the coupling, the valence edge at Γ has three levels within 252 meV. With it, the second pair of levels there lies 8.2 meV lower than the first, and the third 257 meV lower. The closest fit to one threefold level has a split-off energy of 13 meV. That doesn't count as a value, since unrelated levels can fit so small an energy by chance.", "Without the coupling, the conduction edge isn't a threefold level that lies clear of the other bands, so it gets no split-off energy.", "The remaining notes are on the crystal's structure and ground state.", "At its size, the gap in r²SCAN is typically 20 to 40% too narrow, by our tests, and can be under half the real one."]}, "run_times": {"this_property": ["r²SCAN+SOC single point with band energies (5 atoms, 243 k-points, with a search for the band edges over many further k-points): 5 s on 16 vCPUs (AMD EPYC)."]}}